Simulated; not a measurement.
{"formula": "Hf4FeP", "space_group": "P4/mcc", "property": "Bader charges", "method": {"name": "r²SCAN, with Bader's analysis of the density", "program": "our DFT code", "known_error": "In our tests on over 100 crystals, our DFT code's and VASP's mean charges of an element differed by 0.01 e in the median, and by about 0.3 e at most, in perchlorates, where our DFT code's match a calculation with all the electrons."}, "notes": ["A Bader charge is not an oxidation state: in a salt it's usually smaller, and in an alloy it also counts how the atoms share the space.", "Our own script averages the atoms' charges, and gives any maximum of the density on a bond between two like atoms of a non-metal or metalloid to those atoms.", "Electrons between the atoms, as in an electride, count as an atom's unless the density has a maximum there.", "The values leave out spin–orbit coupling.", "The remaining notes are on the crystal's structure and ground state.", "r²SCAN puts the magnetic metals Cr, Fe and Co too low in energy beside many of their compounds, so one that has been made can seem unstable, most of all where that element is among its competing phases.", "r²SCAN can give a metal moments that are too large, or that the real one lacks, and can choose the wrong order."], "values": {"mean_charges_e": {"Hf": 0.81, "Fe": -1.59, "P": -1.65}, "mean_basin_volumes_Å3": {"Hf": 17.5, "Fe": 18.5, "P": 19.6}}, "structure": {"cell": {"a": 6.405, "c": 5.277}, "sites": [["Hf", "8m", 0.1599, 0.3358, 0], ["Fe", "2a", 0, 0, 0.25], ["P", "2c", 0.5, 0.5, 0.25]], "relaxed_in": "r²SCAN", "starting_structure": "a calculated one from the Materials Project"}, "ground_state": {"method": "r²SCAN", "program": "our DFT code", "energy_above_hull_meV_per_atom": 120, "magnetic_order": "ferromagnetic"}, "run_times": {"this_property": ["Our DFT code, r²SCAN single point with Bader charges (12 atoms, 384 k-points, spin-polarised): 51 s on 16 vCPUs (AMD EPYC)."]}}